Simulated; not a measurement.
{"formula": "C16H14O5", "space_group": "P2_1", "property": "orbital make-up of the electronic states", "method": {"name": "r²SCAN+rVV10, with Löwdin's projections of the states", "program": "our DFT code", "known_error": "In our tests on 61 crystals, our DFT code and VASP agreed within 0.05 eV on a centre and 1 point on a share nine times in ten, but another choice of orbitals often changes a share by 10 to 60% of itself, and typically moves a centre by 0.1 eV, or by 0.3 for an early metal's d and 0.7 for a metal's p."}, "notes": ["Our DFT code projects the states on free atoms' orbitals, made orthogonal by Löwdin's method, and our own script averages over energy, so counts and shares are approximate.", "A shell's centre is the mean energy of the middle 80% of its filled states, over all its element's atoms, and its marks are the means around their 10% and 90% points. Its count includes its share of the bonds, so a formally empty shell has one too.", "What a shell has below the lowest energy that is counted, as in the 2s bands of N, O and F, is left out, so its count can be short.", "Energies are from the valence-band top, and states are counted down to −12 eV. A shell may have gaps between its marks, so its centre is a mean and needn't be a level. Weight in a distant band can pull a mark far out, and the centre too.", "The shares of the highest filled and the lowest empty state are means over any states that are degenerate with them. Those within 0.3 eV can differ, since a flatter band nearby can outweigh that state.", "The rest of the states lies in shells that aren't named, such as most elements' outer s, or in no orbital, as between the atoms.", "The remaining notes are on the crystal's structure and ground state.", "In a crystal of molecules, the gap in r²SCAN+rVV10 was typically 35 to 45% narrower than by G₀W₀ in our tests."], "caution": "The crystal's structure or ground state is in some doubt; see the notes after the results.", "structure": {"cell": {"a": 10.131, "b": 6.375, "c": 11.503, "beta": 113.6}, "sites": [["C", "2a", 0.0198, 0.0679, 0.1433], ["C", "2a", 0.0452, 0.7608, 0.9006], ["C", "2a", 0.0508, 0.4166, 0.8156], ["C", "2a", 0.1717, 1, 0.5302], ["C", "2a", 0.1815, 0.8023, 0.9047], ["C", "2a", 0.187, 0.4584, 0.8189], ["C", "2a", 0.2531, 0.6504, 0.8648], ["C", "2a", 0.2701, 0.6006, 0.4198], ["C", "2a", 0.2642, 0.4929, 0.3128], ["C", "2a", 0.3237, 0.922, 0.5555], ["C", "2a", 0.3237, 0.8045, 0.4422], ["C", "2a", 0.3092, 0.5899, 0.2266], ["C", "2a", 0.385, 0.8632, 0.772], ["C", "2a", 0.3641, 0.7929, 0.2498], ["C", "2a", 0.3725, 0.9001, 0.3578], ["C", "2a", 0.4027, 0.6972, 0.8708], ["H", "2a", -0.0105, 0.8789, 0.9315], ["H", "2a", -0.0001, 0.2661, 0.7814], ["H", "2a", 0.0463, 0.2293, 0.45], ["H", "2a", 0.1257, 1.0347, 0.1457], ["H", "2a", 0.2335, 0.526, 0.486], ["H", "2a", 0.2328, 0.9526, 0.9389], ["H", "2a", 0.2221, 0.3347, 0.2967], ["H", "2a", 0.2429, 0.3409, 0.7877], ["H", "2a", 0.3023, 0.5084, 0.1414], ["H", "2a", 0.3968, 0.0562, 0.5788], ["H", "2a", 0.4009, 0.8662, 0.1832], ["H", "2a", 0.4169, 0.0575, 0.3766], ["H", "2a", 0.4461, 0.555, 0.8464], ["H", "2a", 0.4722, 0.1686, 0.9496], ["O", "2a", 0.0891, 0.9074, 0.5648], ["O", "2a", 0.1434, 0.1761, 0.4655], ["O", "2a", 0.3664, 0.7783, 0.6604], ["O", "2a", 0.3825, 0.0505, 0.7892], ["O", "2a", 0.4966, 0.7815, 0.9879]], "relaxed_in": "r²SCAN+rVV10", "starting_structure": "a measured one from the Crystallography Open Database"}, "values": {"filled_shells": {"C 2p": {"electrons_per_atom": 2.7, "centre_eV": -4.32, "lower_mark_eV": -8.8, "upper_mark_eV": -0.4}, "H 1s": {"electrons_per_atom": 0.6, "centre_eV": -5.27, "lower_mark_eV": -9.2, "upper_mark_eV": -2.3}, "O 2p": {"electrons_per_atom": 4.5, "centre_eV": -4.06, "lower_mark_eV": -8.3, "upper_mark_eV": -1.1}}, "shares_within_0.3_eV_of_the_valence_band_top_percent": {"C 2p": 88, "O 2p": 10, "H 1s": 1, "the rest": 1}, "shares_within_0.3_eV_of_the_conduction_band_bottom_percent": {"C 2p": 74, "O 2p": 16, "H 1s": 2, "the rest": 7}, "shares_of_the_highest_filled_state_percent": {"C 2p": 82, "O 2p": 16, "H 1s": 2, "the rest": 1}, "shares_of_the_lowest_empty_state_percent": {"C 2p": 72, "O 2p": 18, "H 1s": 3, "the rest": 7}}, "ground_state": {"method": "r²SCAN+rVV10", "program": "our DFT code", "energy_above_hull_meV_per_atom": 206, "magnetic_order": "none"}, "notes_on_the_results": {"notes": ["The remaining notes are on the crystal's structure and ground state.", "The crystal's relaxation moved far from the starting structure.", "Its volume ends 6% smaller than in the measured structure from which it began. The calculation leaves out thermal and zero-point expansion."]}, "run_times": {"this_property": ["Our DFT code, r²SCAN+rVV10 single point with density of states (70 atoms, 36 k-points, 324-point k-mesh for the density of states): 7.6 min on 16 vCPUs (Intel Xeon)."]}}